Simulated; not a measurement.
{"formula": "LaCoAl3", "space_group": "Pnma", "property": "Bader charges", "method": {"name": "r²SCAN, with Bader's analysis of the density", "program": "our DFT code", "known_error": "In our tests on over 100 crystals, our DFT code's and VASP's mean charges of an element differed by 0.01 e in the median, and by about 0.3 e at most, in perchlorates, where our DFT code's match a calculation with all the electrons."}, "notes": ["Sites are numbered by element in the order of the structure's list, and are given only where an element's atoms differ by 0.05 e or more.", "A Bader charge is not an oxidation state: in a salt it's usually smaller, and in an alloy it also counts how the atoms share the space.", "Our own script averages the atoms' charges, and gives any maximum of the density on a bond between two like atoms of a non-metal or metalloid to those atoms.", "Electrons between the atoms, as in an electride, count as an atom's unless the density has a maximum there.", "The remaining notes are on the crystal's structure and ground state.", "r²SCAN puts the magnetic metals Cr, Fe and Co too low in energy beside many of their compounds, so one that has been made can seem unstable, most of all where that element is among its competing phases.", "r²SCAN can give a metal moments that are too large, or that the real one lacks, and can choose the wrong order."], "values": {"mean_charges_e": {"La": 1.17, "Co": -3.36, "Al": 0.73}, "charges_of_unlike_sites_e": {"Al1": 0.91, "Al2": 0.45, "Al3": 0.83}, "mean_basin_volumes_Å3": {"La": 23.2, "Co": 27.6, "Al": 14.0}}, "structure": {"cell": {"a": 8.24, "b": 4.1, "c": 10.99}, "sites": [["La", "4c", 0.1797, 0.25, 0.0064], ["Co", "4c", 0.116, 0.25, 0.3584], ["Al", "4c", 0.0489, 0.25, 0.58], ["Al", "4c", 0.3553, 0.25, 0.7297], ["Al", "4c", 0.3841, 0.25, 0.2674]], "relaxed_in": "r²SCAN", "starting_structure": "a calculated one from the Alexandria database"}, "ground_state": {"method": "r²SCAN", "program": "our DFT code", "energy_above_hull_meV_per_atom": 81, "magnetic_order": "antiferromagnetic"}, "run_times": {"this_property": ["Our DFT code, r²SCAN single point with Bader charges (40 atoms, 144 k-points, spin-polarised): 2.8 min on 16 vCPUs (AMD EPYC)."]}}